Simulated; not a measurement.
{"formula": "MgMn2Ni9", "space_group": "P4/mmm", "property": "optical response and colour of a metal", "method": {"name": "r²SCAN", "program": "dft", "known_error": "In our tests on 21 metals, its reflectance near 633 nm missed the measured one by 4 percentage points in the median, but by 19 to 28 in copper, TiN and AuAl₂, and in an earlier test by 38 in VN."}, "notes": ["The spectrum is that of independent particles, without local fields or spin–orbit coupling. The free electrons' damping isn't calculated, but taken as 0.1 eV. The transitions between bands are smeared by 0.1 eV, and their lifetimes, which would smooth peaks and dips, are left out.", "A reflectance is a flat surface's at normal incidence, and the colour is that of its mirror reflection in daylight. They and ε are means over polarisations. The film is free-standing and has that mean ε, and the sunlight is AM1.5G. The sphere is far smaller than the wavelength, and a value for a range is a mean over photon energy. The dip is the lowest clear local minimum from 390 to 750 nm, and its place is only rough.", "These are the figures of the magnetic order that is given, and can change much with that order. The plasma energy and colour can be far off if the moments are false.", "The lowest plasmon is taken as the first energy at which ε₁ rises through zero with an ε₂ under 2, or under 5 if that zero is sharp. The strongest peak of energy loss can lie far higher. Over 8 eV ε₁ often grazes zero, so the plasmon can be many eV wide, and another zero could have counted. Its energy hasn't been tested against measurement.", "The remaining notes are on the crystal's structure and ground state.", "r²SCAN can give a metal moments that are too large, or that the real one lacks, and can choose the wrong order."], "structure": {"cell": {"a": 3.569, "c": 10.67}, "sites": [["Mg", "1a", 0, 0, 0], ["Mn", "2g", 0, 0, 0.3347], ["Ni", "1c", 0.5, 0.5, 0], ["Ni", "2e", 0, 0.5, 0.5], ["Ni", "2h", 0.5, 0.5, 0.3352], ["Ni", "4i", 0, 0.5, 0.1717]], "relaxed_in": "r²SCAN", "starting_structure": "a calculated one from the Alexandria database"}, "values": {"unscreened_plasma_energy_of_free_electrons_eV": 4.74, "least_unscreened_plasma_energy_over_polarisations_eV": 4.48, "polarisation_of_plasmon_and_onset": "none, as they are those of the mean ε", "lowest_plasmon_eV": 10.93, "interband_onset_eV": null, "reflectance_percent": {"450 nm": 59, "550 nm": 63, "633 nm": 62, "650 nm": 60}, "permittivity_at_633_nm": {"ε1": -1.8, "ε2": 32}, "dip_in_reflectance": {"wavelength_nm": 720, "reflectance_percent": 55}, "interband_ε2": {"0.5 eV": 48, "0.75 eV": 46, "1 eV": 37, "1.25 eV": 34, "1.5 eV": 23, "2 eV": 31, "3 eV": 15, "5 eV": 7.7}, "plasmonic_quality_−ε1/ε2_at_633_nm": 0.06, "colour_CIELAB": {"L*": 83, "a*": -1, "b*": 3, "C*": 3}, "sunlight_absorbed_by_an_opaque_piece_percent": 36, "daylight_through_a_10_nm_film_percent": 17, "width_of_hyperbolic_range_eV": 0.0, "absorption_of_a_small_sphere_in_water_um2_per_um3": {"400 to 700 nm": 13, "700 to 1350 nm": 5.0}, "mean_interband_ε2_from_800_to_2500_nm": 37}, "ground_state": {"method": "r²SCAN", "program": "dft", "energy_above_hull_meV_per_atom": 38, "magnetic_order": "ferromagnetic"}, "notes_on_the_results": {"notes": ["The free electrons' plasma energy is 4.74 eV (4.9 across c and 4.5 along c). The mean ε₁ first rises through zero at 1.66 eV, but with an ε₂ of 22 that is too damped to count as a plasmon. The lowest zero that is sharp, or has little loss, is the plasmon at 10.93 eV.", "Up to 8 eV, the mean ε₂ of the transitions between bands has local peaks of 32 at 2.0 eV and 7.7 at 5.0 eV. It is already over 1 at 0.3 eV, the lowest energy that is looked at, so no onset is given. A clear window, in which it stays under 1 just above the plasmon, is looked for only where the plasmon lies under 5 eV.", "Between 0.5 and 5 eV, a small sphere of it in water absorbs with its most prominent peak at 4.60 eV, where its cross-section for each volume is 79 μm² per μm³ and ε is −2.7 + 5.8i. The sphere's plasmon needs ε₁ near −3.5 and a small ε₂.", "From 1.62 eV to 1.68 eV, ε₁ is negative for one polarisation and positive for another. But to count as hyperbolic it has to be larger in size than ε₂ in both, and no such range is 0.05 eV wide. Within that stretch it comes nearest at 1.65 eV, where ε is −1.2 + 22i across c and 1.4 + 22i along c."]}, "run_times": {"this_property": ["r²SCAN single point with independent-particle optics (12 atoms, 726 k-points, 363-point k-mesh for the optics, 209 bands, k·p interpolation between the k-points, spin-polarised): 70 s on 16 vCPUs (AMD EPYC)."]}}